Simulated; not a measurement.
{"guest": "Cl", "face": "Pt(111)", "about": "Cl in place of Pt, from the face inwards. That bears on whether it gathers at the face of a growing film of Pt, or is buried in it.", "method": "Plane-wave PAW DFT in VASP 6.6.1, with its usual datasets at 450 eV. rev-vdW-DF2 made the structures, from the proposals of the learned potential PET-MAD. RPBE, BEEF-vdW and r²SCAN+rVV10 are single points on those, with all lengths scaled to each one's own lattice. The face is an ideal one, in a small cell with no other defect, and energies are electronic unless they say otherwise. The slab is Pt42, 11.4 Å thick with its lowest 14 atoms held, in a cell of 0.47 nm² by 24.9 Å. Its k-mesh is 3×3 for structures and 5×5 for energies, which are extrapolated from a Gaussian smearing of 0.2 eV, and have a dipole correction. The slab's runs have no spin, and each state was tested for a magnet from one start in rev-vdW-DF2. Against rev-vdW-DF2's, lengths are +1.0% in RPBE, +1.1% in BEEF-vdW, -0.4% in r²SCAN+rVV10. The guest is counted from HCl less ½ H2, in the gas, and the atom that it replaces from solid Pt.", "search": "One Pt atom was replaced in each of 3 of its planes. At each site, PET-MAD relaxed 32 starts up to 1.5 Å off the site, and DFT the lowest one or two that stayed within 2.4 Å of it and left the other atoms on theirs. Any structure in which whole planes of the film had slid was set aside, even if lower, since these values are for the unfaulted film. The guest may be lower between the atoms, on top of the face, or where a neighbour has filled the site, none of which is sought here, and nor is any barrier.", "known_errors": ["Our check against measurements, mostly quoted ones, had only lone atoms in pure metals, with no halogen and only two on a lattice site. It added the interstitials' zero-point energies. For the deepest H's energy against the enthalpy of solution in the bulk, in 14 cases (H), rev-vdW-DF2 was off by a mean 0.11 eV (24% of their mean size), and by 21% in the changes between them, which met our mark. The first figure is 42% in RPBE, 52% in BEEF-vdW and 23% in r²SCAN+rVV10. For the face's state against the deepest, beside the enthalpy of segregation, in 15 cases (C, S, Si and H), rev-vdW-DF2 was off by a mean 0.29 eV (23% of their mean size), and by 56% in the changes between them, which missed our mark. The first figure is 25% in RPBE, 25% in BEEF-vdW and 30% in r²SCAN+rVV10. Those on a lattice site were off by 0.70 eV (50%) and 0.75 eV (79%), against measurements that we had marked beforehand as weak.", "In random samples, the differences between a case's states and tops moved by a mean 0.01 eV (1% of their mean size) and at most 0.10 eV, in 174 cases, with two more k-points each way in rev-vdW-DF2. Lone atoms' formation energies then moved by a mean 0.01 eV (1% of their mean size) and at most 0.14 eV, in 171 cases. The Bader charges' grid wasn't tested.", "Our DFT code, a second code with its own datasets, differed on the energies between states and tops by a mean 0.02 eV (1% of their mean size) and at most 0.14 eV, in 122 cases, and in r²SCAN+rVV10 by a mean 0.02 eV (1% of their mean size) and at most 0.15 eV, in 122 cases. It didn't repeat the formation energies.", "On lattice sites, a larger slab moved those differences in rev-vdW-DF2 by a mean 0.11 eV (13% of their mean size) and at most 0.53 eV, in 18 cases, and the formation energies by a mean 0.09 eV (5% of their mean size) and at most 0.59 eV, in 20 cases.", "Between the atoms, a larger slab moved those differences in rev-vdW-DF2 by a mean 0.08 eV (4% of their mean size) and at most 0.37 eV, in 9 cases, and the formation energies by a mean 0.05 eV (4% of their mean size) and at most 0.20 eV, in 9 cases.", "With three times the starts, on the same potential, 1 of 119 states and 1 of 15 tops were new or over 0.05 eV lower."], "sites": [{"site_under_the_outermost_atoms_Å": 0.0, "outcome": "No minimum was found with the guest on that site. DFT's starts ended 3 with the guest over 2.4 Å from the site."}, {"site_under_the_outermost_atoms_Å": 2.3, "the_guest_lies": "in the site", "formation_energy_eV": {"rev-vdW-DF2": 3.03, "RPBE": 3.6, "BEEF-vdW": 3.17, "r²SCAN+rVV10": 3.24, "range": "0.57 eV, 17% of their mean size", "signs": "agree"}, "energy_over_that_at_4.6_Å_eV": {"rev-vdW-DF2": -0.24, "RPBE": -0.22, "BEEF-vdW": -0.21, "r²SCAN+rVV10": -0.24, "range": "0.03 eV, 13% of their mean size", "signs": "agree"}, "in_rev-vdW-DF2": {"move_off_the_site_Å": 0.57, "height_over_the_clean_face's_outermost_atoms_Å": -2.39, "nearest_neighbours_Å": {"Pt": [2.46, 2.48, 2.5, 2.81, 2.87, 2.88, 2.89, 2.92, 2.94]}, "bader_charge_e": -0.2, "largest_move_of_a_film_atom_Å": 0.16, "it_and_its_neighbours_Å": "Cl 0.00 0.00 -2.39; Pt 2.39 0.54 -2.25; Pt 0.19 2.47 -2.26; Pt 0.69 0.83 -4.65; Pt 1.73 -2.21 -2.28; Pt 1.29 -0.64 0.10; Pt -0.85 1.23 0.08; Pt -2.48 1.46 -2.26; Pt 0.15 -1.92 -4.59; Pt -1.97 -0.09 -4.57"}}, {"site_under_the_outermost_atoms_Å": 4.6, "the_guest_lies": "in the site", "formation_energy_eV": {"rev-vdW-DF2": 3.27, "RPBE": 3.82, "BEEF-vdW": 3.38, "r²SCAN+rVV10": 3.48, "range": "0.55 eV, 16% of their mean size", "signs": "agree"}, "in_rev-vdW-DF2": {"move_off_the_site_Å": 0.56, "height_over_the_clean_face's_outermost_atoms_Å": -4.3, "nearest_neighbours_Å": {"Pt": [2.41, 2.46, 2.47, 2.83, 2.85, 2.86, 2.88, 2.93, 2.94]}, "bader_charge_e": -0.19, "largest_move_of_a_film_atom_Å": 0.21, "it_and_its_neighbours_Å": "Cl 0.00 0.00 -4.30; Pt -0.37 1.01 -2.13; Pt 0.74 2.33 -4.59; Pt -2.02 1.39 -4.59; Pt 2.79 0.40 -4.56; Pt 1.77 -0.85 -2.23; Pt -0.90 -1.78 -2.25; Pt -2.50 -1.41 -4.57; Pt 1.20 0.76 -6.86; Pt -1.44 -0.15 -6.85"}}], "run_times": ["rev-vdW-DF2 single points on a crystal at several volumes in VASP (1 atoms): 353 s on 16 vCPUs (Intel Xeon).", "RPBE single points on a crystal at several volumes in VASP (1 atoms): 21 s on 16 vCPUs (AMD EPYC).", "BEEF-vdW single points on a crystal at several volumes in VASP (1 atoms): 467 s on 16 vCPUs (AMD EPYC).", "r²SCAN+rVV10 single points on a crystal at several volumes in VASP (1 atoms): 132 s on 16 vCPUs (AMD EPYC).", "a search with the learned potential PET-MAD, 4 runs (42 atoms): 36 to 77 s each on 16 vCPUs (AMD EPYC).", "rev-vdW-DF2 relaxation of a slab in VASP, with the learned potential PET-MAD choosing the steps, 9 runs (42 atoms): 359 to 1,212 s each on 16 vCPUs (AMD EPYC, Intel Xeon).", "rev-vdW-DF2 single point on a slab in VASP, with Bader's charges by critic2, 5 runs (42 atoms): 363 to 461 s each on 16 vCPUs (AMD EPYC, Intel Xeon).", "RPBE, BEEF-vdW and r²SCAN+rVV10 single points on a slab in VASP, 3 runs (42 atoms): 2,093 to 2,593 s each on 16 vCPUs (AMD EPYC, Intel Xeon).", "rev-vdW-DF2 test for spin in VASP, 3 runs (42 atoms): 726 to 1,042 s each on 16 vCPUs (Intel Xeon).", "rev-vdW-DF2 relaxation of a molecule, and its single points in four functionals, in VASP, 2 runs (2 atoms): 132 to 182 s each on 16 vCPUs (AMD EPYC)."]}